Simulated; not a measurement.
{"step": "MoO2(NH3)Cl* → MoO2(NH2)Cl* + H*", "face": "β-Mo₂N(001)", "about": "Part of a network of reactions for the thermal atomic layer deposition of Mo2N on itself. The slab was cut from the crystal at rev-vdW-DF2's lattice (a = 4.244, c = 7.987 Å), and is 10.3 Å thick, with its lowest 67% of atoms held and Mo and N outermost. In rev-vdW-DF2 it had the lowest surface energy of 12 endings with the film's own formula, of 8 low-index faces that aren't polar, each in its smallest cell. In rev-vdW-DF2's tests of this slab with Cl, CO and an adatom, a finer k-mesh than the energies' moved an energy of adsorption by up to 0.03 eV (1.3%), a wider cell (where the site was the same) by 0.01 eV (0.4%), and more held layers by 0.01 eV (0.6%), where the percentages are of those energies' mean size. In rev-vdW-DF2 3.5% of the bulk crystal's phonon modes are imaginary, down to 125i cm⁻¹, so it may distort, though this slab didn't. By that functional's static energies this ending would take up more N wherever the film is stable, so a lone fragment here binds to a face that would probably be partly covered. Vibrations are taken on a rigid slab, so by the reduced mass the stretch of a bond to one of its N, other than H's, can be a quarter or more too low. The film is taken to be this form of the crystal, though it may grow in another, or be amorphous.", "method": "Plane-wave PAW DFT in our DFT code. rev-vdW-DF2 made the structures and vibrations, from starts that learned potentials proposed, and r²SCAN+rVV10, optB88-vdW and RPBE are single points on those structures. optB88-vdW is close kin to rev-vdW-DF2, so their agreement shows little, and RPBE has no dispersion, so it binds large fragments too weakly. A star marks what is adsorbed. Each fragment is alone in its cell on a clean face, where a film that grows is crowded and rough. Energies are electronic, with no zero-point energy unless they say so. The slab is Mo72N36, with its lowest 72 atoms held, in a cell of 1.08 nm² by 27.5 Å, with a dipole correction. Its k-mesh is 2×2 shifted for structures and 3×3 shifted for energies, which are extrapolated from a Gaussian smearing of 0.2 eV. Each energy had a search for lower electronic states. rev-vdW-DF2's also tested for a magnet, and the other methods have spin only where it found one. Wavenumbers are with the slab held still, so by the reduced mass the stretch of a bond to one of its atoms is too low, by up to about half where that atom is much the lighter. Reactants and products are each at their lowest found, and apart, from runs that aren't among those timed here. Atoms count as bonded within 1.22 times the sum of their covalent radii plus 0.1 Å, and hollows of different stacking aren't told apart.", "search": "The learned potential PET-MAD began 18 scans and 40 guesses with the bonds half made, and refined the lowest, which it also tried at 24 other places. Another learned potential climbed from 32 copies of the lowest tops. DFT tried 1 of the lowest paths, and a lower one may exist. Moves between sites and conformers are taken to be faster than the step. One calculator jumped between all these structures, which is the likely cause of any warning on its trajectory's energy.", "known_errors": ["Against 15 barriers of small molecules on Ru, Rh, Ir and NiAl, derived from measurements (three are those of functionals that match molecular beams, one of them RPBE), the mean absolute error was 0.41 eV (46% of the mean size) in rev-vdW-DF2, 0.50 (55%) in r²SCAN+rVV10, 0.35 (39%) in optB88-vdW and 0.16 (18%) in RPBE. On average rev-vdW-DF2 put the 7 from the gas 0.56 eV (77%) too low, the 5 splittings on the surface 0.29 eV (31%) too low and the 3 recombinations 0.28 eV (22%) too high. In rev-vdW-DF2, 29 differences between them of over 0.2 eV (0.87 on average) were 58% off, and 86% had the right sign. So rev-vdW-DF2 missed our pass mark (0.2 eV and 25%, with differences under 50% off and 85% right in sign). RPBE met it. Trends between faces are barely tested. No measured case had a halogen, a precursor or a large ligand, or was on Mo or a silicide.", "In all 26 whole reactions that were checked against tabulated enthalpies (of metal halides, carbonyls and RuO₄), all four methods put the way from the gaseous precursor to the film too far uphill, by a mean 1.6 to 1.9 eV a molecule (47% to 57% of the mean size). Their spread doesn't show this error, and how it's shared among the steps is unknown.", "A random 162 steps were searched again on PET-MAD alone, about three times as hard and from another seed. In rev-vdW-DF2 its top was over 0.1 eV lower (about 14% of a typical barrier) in 24, and that much higher in 11. Only 10 of the lower ones were converged saddles that lead to the products, and those were at most 0.5 eV lower.", "As a test of the program alone, VASP made r²SCAN+rVV10 single points on the same structures for 1099 steps of smaller fragments without spin. Its barriers differed from our DFT code's by a mean 0.004 eV (0.6% of their mean size), and by at most 0.03."], "outcome": "The top is a saddle that was converged on DFT's forces, with a negative curvature along its mode. DFT relaxations from its two sides gave the structures before and after it. Those could stop at 0.05 eV/Å, so either may be a shelf and no true minimum.", "top_above_the_reactants_eV": {"rev-vdW-DF2": 0.5, "r²SCAN+rVV10": 0.53, "optB88-vdW": 0.56, "RPBE": 0.75, "range": "0.25 eV, 43% of their mean size (0.06 eV without RPBE)"}, "reaction_energy_eV": {"rev-vdW-DF2": -1.11, "r²SCAN+rVV10": -1.17, "optB88-vdW": -1.04, "RPBE": -0.83, "range": "0.34 eV, 33% of their mean size (0.13 eV without RPBE)", "signs": "agree"}, "rates": {"about": "By transition-state theory, at kT/h over the highest in free energy of the top and the two sides, with no tunnelling, diffusion or count of equivalent paths. Where two fragments meet, a constant is per site, and is to be multiplied by both coverages. The adsorbate's atoms vibrate harmonically on a rigid slab, with imaginary modes and those under 50 cm⁻¹ raised to that, which understates the entropy of what is loosely bound.", "°C": [200, 300, 400], "forward": {"rev-vdW-DF2_zero_point_change_to_the_top_eV": -0.16, "rev-vdW-DF2_prefactor_over_the_top_at_300_°C_per_s": "8.7e+11", "log10_rate_constant_per_s": {"rev-vdW-DF2": [8.4, 9.0, 9.5], "r²SCAN+rVV10": [8.0, 8.7, 9.2], "optB88-vdW": [7.7, 8.4, 9.0], "RPBE": [5.7, 6.8, 7.6], "range": [2.7, 2.2, 1.9], "range_without_RPBE": [0.7, 0.6, 0.5]}}, "backward": {"rev-vdW-DF2_zero_point_change_to_the_top_eV": 0.01, "rev-vdW-DF2_prefactor_over_the_top_at_300_°C_per_s": "1.4e+13", "log10_rate_constant_per_s": {"rev-vdW-DF2": [-4.2, -1.1, 1.0], "r²SCAN+rVV10": [-5.2, -2.0, 0.3], "optB88-vdW": [-4.1, -1.1, 1.1], "RPBE": [-3.8, -0.8, 1.3], "range": [1.4, 1.2, 1.0], "range_without_RPBE": [1.1, 0.9, 0.8]}}}, "in_rev-vdW-DF2": {"apart": {"MoO2(NH3)Cl*": "Mo to 4 Mo; Cl to 1 Mo; O to 1 Mo (×2)", "MoO2(NH2)Cl*": "Mo to 4 Mo; Cl to 1 Mo; N to 1 Mo; O to 1 Mo (×2)", "H*": "H to 4 Mo"}, "along_the_path": {"before": {"eV_against_the_top_on_the_structures_mesh": -0.4, "parting_N3–H4_Å": 1.03, "bonded": "Mo to 4 Mo; Cl to 1 Mo; O to 1 Mo (×2)"}, "top": {"eV_against_the_top_on_the_structures_mesh": 0.0, "parting_N3–H4_Å": 1.39, "bonded": "Mo to 4 Mo; Cl to 1 Mo; N to 1 Mo; H to 1 Mo; O to 1 Mo (×2)"}, "after": {"eV_against_the_top_on_the_structures_mesh": -1.48, "parting_N3–H4_Å": 3.01, "bonded": "Mo to 4 Mo; Cl to 1 Mo; N to 1 Mo; H to 4 Mo; O to 1 Mo (×2)"}}, "at_the_top": {"bonds_to_the_slab_Å": {"Mo1–Mo(s)": [2.7, 2.76, 2.89, 2.95], "Cl2–Mo(s)": [2.5], "N3–Mo(s)": [2.29], "H4–Mo(s)": [1.87], "O7–Mo(s)": [2.0], "O8–Mo(s)": [2.0]}, "own_bonds_Å": {"Mo1–Cl2": 2.5, "Mo1–N3": 2.27, "N3–H5": 1.03, "N3–H6": 1.03, "Mo1–O7": 1.83, "Mo1–O8": 1.85}, "bader_charge_e": -1.35, "bader_charges_e": {"Mo1": 1.46, "Cl2": -0.6, "N3": -1.09, "H4": 0.03, "H5": 0.39, "H6": 0.39, "O7": -0.96, "O8": -0.96}, "work_function_eV": {"clean": 4.15, "with_it": 4.08}, "d_band_centre_of_the_bonded_atoms_when_clean_eV": -0.3, "largest_move_of_a_slab_atom_Å": 0.12, "wavenumbers_cm-1": "1174i 102 109 130 180 189 211 239 269 299 319 402 415 444 461 602 680 700 911 1089 1451 1515 3339 3432", "structure_Å": "Mo1 0.00 0.00 1.68; Cl2 1.60 1.83 2.24; N3 -1.51 1.64 2.09; H4 -2.33 2.40 1.27; H5 -1.11 2.41 2.63; H6 -2.29 1.22 2.62; O7 -1.41 -1.17 1.75; O8 1.39 -1.21 1.83; Mo(s) -1.47 -1.31 -0.25; Mo(s) 1.51 1.64 -0.25; Mo(s) -1.45 1.66 -0.20; Mo(s) 1.48 -1.28 -0.17"}}, "run_times": ["a search for a fragment's poses with the learned potential PET-MAD (116 atoms): 1,616 s on 16 vCPUs (Intel Xeon).", "a search for a step's saddles with the learned potential PET-MAD (116 atoms): 1,211 s on 16 vCPUs (Intel Xeon).", "rev-vdW-DF2 search for a saddle and its ends in our DFT code, with the learned potential PET-MAD choosing the steps (116 atoms): 945 s on 16 vCPUs (AMD EPYC).", "rev-vdW-DF2 relaxation of a slab in our DFT code (108 atoms): 56 s on 16 vCPUs (AMD EPYC).", "rev-vdW-DF2 single point on a slab in our DFT code, with a search for lower electronic states, 3 runs (108 to 116 atoms): 31 to 1,487 s each on 16 vCPUs (AMD EPYC, Intel Xeon).", "r²SCAN+rVV10 single point on a slab in our DFT code, with a search for lower electronic states, 2 runs (108 to 116 atoms): 227 to 657 s each on 16 vCPUs (AMD EPYC, Intel Xeon).", "optB88-vdW single point on a slab in our DFT code, with a search for lower electronic states, 2 runs (108 to 116 atoms): 95 to 145 s each on 16 vCPUs (Intel Xeon).", "RPBE single point on a slab in our DFT code, with a search for lower electronic states, 2 runs (108 to 116 atoms): 122 to 184 s each on 16 vCPUs (Intel Xeon).", "searches for saddles and their ends with a learned potential, and not DFT (116 atoms): 18 s on one shared H100.", "rev-vdW-DF2 force constants of an adsorbate by finite differences in our DFT code, 2 runs (116 atoms): 526 to 675 s each on 16 vCPUs (AMD EPYC, Intel Xeon)."]}